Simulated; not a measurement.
{"formula": "CrCoRuSi", "space_group": "F-43m", "property": "plasma frequency and Fermi velocity", "method": {"name": "r²SCAN", "program": "The DFT code and BoltzTraP2 26.3.1", "known_error": "In our tests on 28 metals, its plasma frequencies missed the measured ones by 13% in the median and were mostly too high, most of all in the magnets Fe and FeSn, at 1.7 and 2.6 times the measured."}, "notes": ["BoltzTraP2 interpolated the bands from 145 irreducible k-points. The sums over the Fermi surface are at 300 K, without spin–orbit coupling. The plasma frequency is Drude's, unscreened. All electrons are taken to have one mean free path λ, which isn't calculated. Correlations that make electrons heavier are left out.", "These are the figures of the magnetic order that is given, and can change much with that order.", "The remaining notes are on the crystal's structure and ground state.", "r²SCAN puts the magnetic metals Cr, Fe and Co too low in energy beside many of their compounds, so one that has been made can seem unstable, most of all where that element is among its competing phases.", "r²SCAN can give a metal moments that are too large, or that the real one lacks, and can choose the wrong order."], "values": {"plasma_frequency_eV": 2.6, "rms_fermi_velocity_1e5_m_per_s": 2.54, "resistivity_times_mean_free_path_1e-16_ohm_m2": 19.4, "spin_polarisation_of_current_percent": 100}, "structure": {"cell": {"a": 5.759}, "sites": [["Cr", "4a", 0, 0, 0], ["Co", "4c", 0.25, 0.25, 0.25], ["Ru", "4d", 0.75, 0.75, 0.75], ["Si", "4b", 0.5, 0.5, 0.5]], "relaxed_in": "r²SCAN", "starting_structure": "a calculated one from the Open Quantum Materials Database"}, "ground_state": {"method": "r²SCAN", "program": "dft", "energy_above_hull_meV_per_atom": 84, "magnetic_order": "ferromagnetic"}, "notes_on_the_results": {"notes": ["The mean plasma frequency is 2.60 eV for the majority spin and 0.03 eV for the minority spin, which add in squares. In these sums the two spins have 0.48 and 0.00 states per eV and atom. With one relaxation time, the current's spin polarisation is 100%, in favour of the majority spin."]}, "run_times": {"this_property": ["r²SCAN single point with band energies, 3 runs (4 atoms, 16×16×16 k-mesh, spin-polarised): from 18 s (bands at 72 k-points) to 27 s (bands at 320 k-points) on 4 vCPUs (AMD EPYC), summing to 64 s.", "BoltzTraP2, band interpolation and Boltzmann transport, 2 runs (4 atoms, 6 bands): 5 s (72 irreducible k-points) and 5 s (145 irreducible k-points) on 4 vCPUs (Intel Xeon).", "Together these used 4.9 vCPU-minutes."]}}